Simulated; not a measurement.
{"formula": "C19H16FN3O", "space_group": "P-1", "property": "electric field gradients and quadrupole couplings", "method": {"name": "r²SCAN+rVV10", "program": "dft", "known_error": "In our tests on 74 crystals, 83 quadrupole couplings of various elements lay typically 10% from the measured ones, and within 25% four times in five, though small ones can be far off."}, "notes": ["The gradients are for atoms at rest. Vzz is the tensor's principal value of largest size. A coupling is the size of eQVzz/h, for the isotope's tabulated quadrupole moment Q (Stone, IAEA, INDC(NDS)-0833, 2021). A site's number counts its element's sites in the structure's order.", "Our tests had no ²H, and no ¹⁴N in a molecule. Where water or a CH₃, NH₃ or NH₄ group turns, a measured coupling is an average, and can be far smaller.", "The remaining notes are on the crystal's structure and ground state.", "In a crystal of molecules, the gap in r²SCAN+rVV10 was typically 35 to 45% narrower than by G₀W₀ in our tests."], "caution": "Some of these results are doubtful; see the notes after them.", "structure": {"cell": {"a": 6.216, "b": 10.277, "c": 11.816, "alpha": 100.93, "beta": 93.27, "gamma": 92.8}, "sites": [["C", "2i", 0.008, 0.1729, 0.4386], ["C", "2i", -0.0085, 0.6051, 0.8717], ["C", "2i", 0.0326, 0.1813, 0.5539], ["C", "2i", 0.0318, 0.5578, 0.7573], ["C", "2i", 0.0961, 0.1119, 0.2363], ["C", "2i", 0.0987, 0.766, 0.2482], ["C", "2i", 0.1404, 0.7728, 0.3723], ["C", "2i", 0.1591, 0.1243, 0.3541], ["C", "2i", 0.1546, 0.6775, 0.9462], ["C", "2i", 0.2304, 0.0609, 0.1512], ["C", "2i", 0.2278, 0.713, 0.1606], ["C", "2i", 0.2338, 0.58, 0.7162], ["C", "2i", 0.2829, 0.5227, 0.595], ["C", "2i", 0.3644, 0.0849, 0.3852], ["C", "2i", 0.3555, 0.7054, 0.9068], ["C", "2i", 0.3929, 0.6562, 0.7924], ["C", "2i", 0.4283, 0.0205, 0.1862], ["C", "2i", 0.4359, 0.651, 0.1656], ["C", "2i", 0.4987, 0.0317, 0.3014], ["H", "2i", 0.062, 0.858, 0.7884], ["H", "2i", 0.0955, 0.4985, 0.3012], ["H", "2i", 0.1647, 0.4129, 0.096], ["H", "2i", 0.1441, 0.797, 0.5954], ["H", "2i", 0.1789, 0.1547, 0.596], ["H", "2i", 0.1423, 0.4674, 0.5464], ["H", "2i", 0.1845, 0.0529, 0.0601], ["H", "2i", 0.3367, 0.6003, 0.5493], ["H", "2i", 0.3439, 1.0017, 0.6779], ["H", "2i", 0.4117, 0.4536, 0.5945], ["H", "2i", 0.42, 0.0975, 0.4753], ["H", "2i", 0.4308, 0.2736, 0.8097], ["H", "2i", 0.4673, 0.5899, 0.0829], ["H", "2i", 0.4369, 0.5913, 0.2326], ["H", "2i", 0.48, 0.7652, 0.9645], ["H", "2i", 0.4505, 0.3223, 0.2386], ["O", "2i", 0.3143, 0.7383, 0.4096], ["N", "2i", 0.0804, 0.2204, 0.9116], ["N", "2i", 0.0851, 0.1955, 0.8007], ["N", "2i", 0.1113, 0.7234, 0.0631], ["F", "2i", 0.4389, 0.0312, 0.8943]], "relaxed_in": "r²SCAN+rVV10", "starting_structure": "a measured one from the Crystallography Open Database"}, "values": {"sites": {"C1": {"Vzz_1e21_V_per_m2": 4.06, "asymmetry": 0.31}, "C2": {"Vzz_1e21_V_per_m2": 2.71, "asymmetry": 0.26}, "C3": {"Vzz_1e21_V_per_m2": 2.2, "asymmetry": 0.49}, "C4": {"Vzz_1e21_V_per_m2": 2.72, "asymmetry": 0.13}, "C5": {"Vzz_1e21_V_per_m2": 3.27, "asymmetry": 0.06}, "C6": {"Vzz_1e21_V_per_m2": -1.33, "asymmetry": 0.06}, "C7": {"Vzz_1e21_V_per_m2": 4.26, "asymmetry": 0.23}, "C8": {"Vzz_1e21_V_per_m2": 2.36, "asymmetry": 0.27}, "C9": {"Vzz_1e21_V_per_m2": -2.89, "asymmetry": 0.6}, "C10": {"Vzz_1e21_V_per_m2": 2.29, "asymmetry": 0.24}, "C11": {"Vzz_1e21_V_per_m2": -2.85, "asymmetry": 0.38}, "C12": {"Vzz_1e21_V_per_m2": 3.26, "asymmetry": 0.16}, "C13": {"Vzz_1e21_V_per_m2": 0.91, "asymmetry": 0.29}, "C14": {"Vzz_1e21_V_per_m2": 3.27, "asymmetry": 0.06}, "C15": {"Vzz_1e21_V_per_m2": 2.83, "asymmetry": 0.25}, "C16": {"Vzz_1e21_V_per_m2": 2.74, "asymmetry": 0.11}, "C17": {"Vzz_1e21_V_per_m2": -4.6, "asymmetry": 0.66}, "C18": {"Vzz_1e21_V_per_m2": 1.45, "asymmetry": 0.15}, "C19": {"Vzz_1e21_V_per_m2": 2.35, "asymmetry": 0.27}, "H1": {"Vzz_1e21_V_per_m2": 2.83, "asymmetry": 0.07, "isotope": "2H", "quadrupole_coupling_size_MHz": 0.196, "highest_NQR_line_MHz": 0.15}, "H2": {"Vzz_1e21_V_per_m2": 2.83, "asymmetry": 0.07, "isotope": "2H", "quadrupole_coupling_size_MHz": 0.196, "highest_NQR_line_MHz": 0.15}, "H3": {"Vzz_1e21_V_per_m2": 2.88, "asymmetry": 0.06, "isotope": "2H", "quadrupole_coupling_size_MHz": 0.199, "highest_NQR_line_MHz": 0.153}, "H4": {"Vzz_1e21_V_per_m2": 2.76, "asymmetry": 0.03, "isotope": "2H", "quadrupole_coupling_size_MHz": 0.191, "highest_NQR_line_MHz": 0.144}, "H5": {"Vzz_1e21_V_per_m2": 2.89, "asymmetry": 0.07, "isotope": "2H", "quadrupole_coupling_size_MHz": 0.2, "highest_NQR_line_MHz": 0.153}, "H6": {"Vzz_1e21_V_per_m2": 2.82, "asymmetry": 0.04, "isotope": "2H", "quadrupole_coupling_size_MHz": 0.195, "highest_NQR_line_MHz": 0.148}, "H7": {"Vzz_1e21_V_per_m2": 2.84, "asymmetry": 0.07, "isotope": "2H", "quadrupole_coupling_size_MHz": 0.197, "highest_NQR_line_MHz": 0.151}, "H8": {"Vzz_1e21_V_per_m2": 2.67, "asymmetry": 0.04, "isotope": "2H", "quadrupole_coupling_size_MHz": 0.184, "highest_NQR_line_MHz": 0.14}, "H9": {"Vzz_1e21_V_per_m2": 2.88, "asymmetry": 0.05, "isotope": "2H", "quadrupole_coupling_size_MHz": 0.199, "highest_NQR_line_MHz": 0.152}, "H10": {"Vzz_1e21_V_per_m2": 2.72, "asymmetry": 0.04, "isotope": "2H", "quadrupole_coupling_size_MHz": 0.188, "highest_NQR_line_MHz": 0.143}, "H11": {"Vzz_1e21_V_per_m2": 2.85, "asymmetry": 0.07, "isotope": "2H", "quadrupole_coupling_size_MHz": 0.197, "highest_NQR_line_MHz": 0.151}, "H12": {"Vzz_1e21_V_per_m2": 2.63, "asymmetry": 0.04, "isotope": "2H", "quadrupole_coupling_size_MHz": 0.182, "highest_NQR_line_MHz": 0.138}, "H13": {"Vzz_1e21_V_per_m2": 2.82, "asymmetry": 0.04, "isotope": "2H", "quadrupole_coupling_size_MHz": 0.195, "highest_NQR_line_MHz": 0.148}, "H14": {"Vzz_1e21_V_per_m2": 2.83, "asymmetry": 0.05, "isotope": "2H", "quadrupole_coupling_size_MHz": 0.196, "highest_NQR_line_MHz": 0.149}, "H15": {"Vzz_1e21_V_per_m2": 2.8, "asymmetry": 0.07, "isotope": "2H", "quadrupole_coupling_size_MHz": 0.193, "highest_NQR_line_MHz": 0.148}, "H16": {"Vzz_1e21_V_per_m2": 2.82, "asymmetry": 0.06, "isotope": "2H", "quadrupole_coupling_size_MHz": 0.195, "highest_NQR_line_MHz": 0.149}, "O": {"Vzz_1e21_V_per_m2": -17.0, "asymmetry": 0.04, "isotope": "17O", "quadrupole_coupling_size_MHz": 10.6, "highest_NQR_line_MHz": 3.16}, "N1": {"Vzz_1e21_V_per_m2": 8.42, "asymmetry": 0.98, "isotope": "14N", "quadrupole_coupling_size_MHz": 4.16, "highest_NQR_line_MHz": 4.14}, "N2": {"Vzz_1e21_V_per_m2": -9.71, "asymmetry": 0.04, "Vzz_axis": "at 65° to its shortest bond (to N)", "isotope": "14N", "quadrupole_coupling_size_MHz": 4.8, "highest_NQR_line_MHz": 3.65}, "N3": {"Vzz_1e21_V_per_m2": -5.47, "asymmetry": 0.46, "Vzz_axis": "at 89° to its shortest bond (to C)", "isotope": "14N", "quadrupole_coupling_size_MHz": 2.7, "highest_NQR_line_MHz": 2.34}, "F": {"Vzz_1e21_V_per_m2": 27.1, "asymmetry": 0.26}}}, "ground_state": {"method": "r²SCAN+rVV10", "program": "dft", "energy_above_hull_meV_per_atom": 255, "magnetic_order": "none"}, "notes_on_the_results": {"notes": ["By Löwdin's projections, N1's p orbital along the axis of Vzz holds 0.92 electrons, and the two across it 1.34 each on average; N2's p orbital along the axis of Vzz holds 1.55 electrons, and the two across it 1.09 each on average; N3's p orbital along the axis of Vzz holds 1.44 electrons, and the two across it 1.15 each on average. These counts move charge from anions to cations, so they compare only between sites with like neighbours, and to about 0.03 electron. In our tests such counts followed large changes of a gradient, but not always those of about 10%.", "Where the asymmetry is near 1, Vzz's sign and axis say little.", "The remaining notes are on the crystal's structure and ground state.", "Its volume ends 8% smaller than in the measured structure from which it began. The calculation leaves out thermal and zero-point expansion."]}, "run_times": {"this_property": ["r²SCAN+rVV10 single point with electric field gradients (80 atoms, 60 k-points): 27 s on 16 vCPUs (AMD EPYC).", "r²SCAN+rVV10 single point (80 atoms, 60 k-points): 35 s on 16 vCPUs (AMD EPYC).", "Together these used 17 vCPU-minutes."]}}